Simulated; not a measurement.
{"material": "amorphous SiO₂/largely crystalline HfO₂ with an oxide layer of 50% Gd and 50% Sc, at 3.6×10¹⁴ cations/cm²", "family": "thinner and thicker dipole layers between amorphous silica and largely crystalline hafnia", "design": {"dopant": "Gd", "codopant": "Sc", "share": 50, "cations": 4}, "added_cations_1e14_per_cm2": {"Gd": 1.81, "Sc": 1.81}, "method": "Learned potentials made this structure. NEP89 quenched the two films, and PET-MAD relaxed them, and then, with every mass set to 25 u, melted the middle of the stack at 5000 K, held it at 3200 K for 4.5 ps, cooled it to 1400 K in 9 ps and then to 100 K, and relaxed it. r²SCAN in VASP at 420 eV (PAW, Γ point, dipole correction) then relaxed it for up to 12 steps, towards 0.12 eV/Å. Atoms tagged 0 stayed where the potentials put them, and those tagged 2 moved as one body. A threshold shift is the vacuum step of a blank, which is the same stack with a layer of HfO₂, less this stack's. The learned potential is poor for open 4f shells, so it melted Y in place of Gd, and only the DFT relaxation tells the two apart. There Gd is trivalent, with its 4f electrons held in the core, so their levels are left out of the gap. Our DFT code has no PAW file of Eu, Gd or Yb with 4f in the core, so VASP calculated these cells. The undoped ones are our DFT code's. The blank's layer has as many cations as this one. What HSE06 adds to the blank is taken from a blank with eight. No cell was tested for whether bonds still join the silica to the hafnia.", "check_against_measurements": "At this dose the method failed its check. With La, Al and Y, mean shifts from the blank were 0.165 V off, where predicting no shift gives 0.166, though the three came out in the measured order. From the stack with no layer, which wasn't the check's zero, they were 0.05 V off. The measured values were interpolated or scaled from other doses, and the other elements and quantities are unchecked at this one. Measured with Gd alone, in other stacks: about −0.35 V from a cap of unknown dose, though +0.11 V without the gate's silicon overlayer (Caraveo-Frescas et al., Applied Physics Letters, 2012). Measured with Sc alone, in other stacks: −0.05 V for a whole film of its oxide, with fixed charge taken out (Adachi et al., ECS Transactions 11(4), 157, 2007).", "limits": "There is no silicon channel, gate metal or fixed charge, and the layer was put at the interface by hand. The potentials have no explicit long-range electrostatics. PET-MAD's energies favour large dipoles more than r²SCAN's do, so it probably exaggerates differences between layers. The slab's free faces can set its gap. The melt's height is fixed by an assumed volume for each oxide, which the added thickness mostly repeats.", "note": "This is one small glass. Its step scatters from glass to glass by 0.6 to 1.2 V, depending on the layer, so only the mean of many is a prediction. A state's shares are of its weight inside VASP's PAW spheres, and another division would give other shares.", "zero_of_the_shifts": "The blank only adds HfO₂ to HfO₂, which should shift nothing, yet its vacuum step lies 0.21 ± 0.05 V from that of the stack with no layer, for an unknown cause. So the zero of these shifts is unsure by about that much, and those from the blank were mostly more negative than the measured ones. This layer's mean shift is negative from the blank and positive from the stack with no layer, so the calculation doesn't show which way it moves a threshold.", "threshold_shift_of_all_cells_V": {"mean": -0.132, "standard_error": 0.083, "cells": 128, "mean_from_the_stack_with_no_layer": 0.081}, "r2SCAN": {"vacuum_step_hafnia_less_silica_eV": -0.608, "slab_gap_eV": 3.768, "highest_filled_state_shares": {"Si": 0.0, "O": 0.9, "Hf": 0.07, "Gd": 0.04, "Sc": 0.0}, "lowest_empty_state_shares": {"Si": 0.01, "O": 0.06, "Hf": 0.04, "Gd": 0.01, "Sc": 0.88}, "threshold_shift_V": -1.104, "largest_force_left_eV_per_angstrom": 0.323, "dopants": {"Gd": {"effective_coordination_number": 5.18, "oxygen_bond_angstrom": 2.272, "share_of_its_oxygens_on_Si": 0.33, "share_of_its_oxygens_on_Hf": 0.78}, "Sc": {"effective_coordination_number": 4.24, "oxygen_bond_angstrom": 2.065, "share_of_its_oxygens_on_Si": 0.88, "share_of_its_oxygens_on_Hf": 0.38}}, "Si_O_Si_bridges": 43, "oxygens_on_one_Si": 10, "O_O_bonds": 0}, "structure_from_the_learned_potentials": {"cell_angstrom": [10.5, 10.5, 28.0], "elements": "Si O Si O O O O Si Si Si O Si Si O O O O O Si O O O Si Si O O Si O O Si Si O Si O O O O O Si O O Si O O O O O Si Si O O O O Si Si O O O O O O Si Si O O O O Si O Si O O O Hf Hf O Hf Hf O Hf Hf O O O O O O O O O Hf Hf Hf O O O O O O O Hf Hf Hf Hf O O O O Hf O O O Hf O O Hf O O O O O Hf O O O O O Hf O O O O Hf O Hf Hf Hf Hf O O O O O Hf Gd Sc O O Gd O O Sc O O", "tags": "1111100100001101100111010101011000010011100001010010110000011100101110112221112112112111112221111212111212121111121222121121221211121111121112211111111111", "positions_angstrom": [[6.298, 5.966, 9.658], [0.526, 1.113, 15.864], [1.898, 4.243, 10.681], [5.044, 9.208, 10.683], [7.181, 0.121, 9.919], [4.228, 0.771, 6.075], [3.615, 0.023, 8.43], [10.021, 5.955, 10.122], [8.544, 1.323, 6.191], [1.654, 8.799, 6.696], [7.317, 7.693, 6.172], [6.32, 3.353, 6.227], [6.452, 3.594, 13.118], [7.52, 2.587, 9.943], [10.498, 6.438, 8.616], [9.329, 7.152, 10.966], [0.742, 5.354, 11.034], [3.289, 8.769, 6.526], [4.272, 9.977, 7.045], [6.831, 6.379, 11.149], [2.813, 7.802, 10.007], [0.441, 0.466, 12.307], [1.027, 1.058, 5.907], [6.032, 2.854, 9.322], [3.034, 5.487, 8.092], [4.862, 1.999, 9.992], [7.544, 6.204, 6.815], [3.752, 7.514, 12.402], [8.376, 9.32, 8.056], [6.397, 9.984, 11.217], [8.582, 3.374, 10.842], [3.107, 3.1, 7.201], [0.102, 6.146, 7.037], [7.594, 2.522, 5.643], [7.888, 10.376, 5.775], [9.96, 2.506, 10.98], [9.104, 5.886, 6.508], [1.35, 9.315, 8.237], [3.642, 8.621, 11.212], [9.791, 0.108, 9.947], [8.946, 4.735, 10.033], [2.081, 4.222, 7.737], [1.308, 1.248, 7.512], [0.946, 4.78, 6.729], [2.177, 1.953, 5.128], [2.36, 3.05, 11.602], [8.712, 1.345, 7.836], [7.98, 7.352, 11.889], [7.343, 9.203, 6.776], [6.665, 4.953, 6.235], [5.063, 3.419, 12.27], [1.139, 9.95, 5.648], [7.437, 8.854, 11.745], [3.428, 6.384, 9.411], [8.544, 0.18, 8.96], [5.803, 9.532, 7.167], [6.145, 2.661, 7.706], [0.892, 7.412, 6.387], [7.179, 6.339, 8.394], [7.871, 3.692, 12.272], [1.493, 3.759, 9.172], [0.219, 1.075, 10.837], [2.012, 0.276, 8.624], [4.918, 3.121, 5.39], [3.243, 5.264, 10.621], [10.025, 1.533, 5.546], [1.666, 0.945, 10.052], [1.803, 10.474, 13.07], [5.827, 4.438, 9.659], [3.613, 2.255, 5.901], [4.962, 6.81, 9.356], [5.85, 0.445, 12.444], [2.251, 9.535, 21.023], [9.257, 7.864, 22.153], [0.518, 5.427, 20.545], [9.402, 9.715, 17.121], [9.259, 2.57, 19.998], [9.548, 2.516, 16.16], [9.266, 4.437, 21.05], [4.241, 0.279, 17.622], [9.196, 7.746, 18.408], [7.507, 6.618, 22.281], [2.04, 6.444, 17.139], [7.702, 0.931, 19.745], [5.755, 1.471, 21.727], [8.3, 7.074, 13.457], [4.34, 8.8, 18.447], [7.88, 1.369, 15.998], [9.046, 7.141, 16.439], [2.761, 5.349, 13.535], [3.998, 0.136, 21.56], [7.499, 0.135, 21.572], [5.754, 7.872, 22.146], [4.109, 6.168, 18.569], [4.023, 3.512, 19.492], [2.34, 9.668, 17.301], [0.603, 0.889, 19.695], [4.009, 9.058, 22.863], [2.357, 1.726, 17.76], [9.257, 1.467, 21.743], [0.653, 0.148, 17.773], [2.433, 7.923, 18.448], [5.933, 7.472, 18.361], [4.018, 5.43, 20.543], [7.555, 6.241, 18.684], [2.256, 1.471, 21.725], [8.894, 4.443, 15.927], [2.246, 6.965, 20.346], [3.888, 5.718, 16.535], [3.9, 0.908, 19.706], [9.41, 1.865, 17.993], [5.84, 1.512, 18.161], [2.294, 2.488, 19.882], [5.768, 4.444, 21.04], [6.033, 10.043, 16.571], [0.496, 0.133, 21.57], [5.748, 6.964, 20.341], [4.007, 6.616, 22.284], [6.594, 2.472, 14.214], [0.503, 9.053, 22.872], [3.655, 7.27, 15.3], [7.563, 0.313, 17.745], [7.497, 9.056, 22.872], [0.541, 6.77, 14.87], [2.266, 4.441, 21.042], [0.508, 6.613, 22.29], [7.51, 3.497, 19.538], [7.522, 5.428, 20.543], [10.435, 5.924, 18.478], [3.569, 3.9, 15.953], [0.83, 3.702, 16.105], [5.756, 9.536, 21.011], [6.439, 0.534, 14.732], [7.424, 8.855, 18.554], [0.166, 5.58, 16.484], [2.289, 7.212, 13.991], [5.755, 2.529, 19.938], [2.253, 7.867, 22.152], [4.147, 1.08, 15.789], [7.869, 9.809, 14.356], [0.542, 3.478, 19.562], [9.26, 6.96, 20.345], [9.251, 9.531, 21.026], [2.484, 2.234, 15.725], [9.607, 8.751, 14.906], [3.976, 1.806, 11.715], [0.547, 8.654, 18.732], [6.095, 5.082, 13.739], [7.486, 5.953, 15.228], [1.335, 9.169, 13.922], [2.53, 1.25, 13.735], [4.321, 5.388, 12.53], [5.831, 6.425, 16.593], [2.881, 9.937, 11.889]]}, "structure_after_r2SCAN": {"cell_angstrom": [10.5, 10.5, 28.0], "elements": "Si O Si O O O O Si Si Si O Si Si O O O O O Si O O O Si Si O O Si O O Si Si O Si O O O O O Si O O Si O O O O O Si Si O O O O Si Si O O O O O O Si Si O O O O Si O Si O O O Hf Hf O Hf Hf O Hf Hf O O O O O O O O O Hf Hf Hf O O O O O O O Hf Hf Hf Hf O O O O Hf O O O Hf O O Hf O O O O O Hf O O O O O Hf O O O O Hf O Hf Hf Hf Hf O O O O O Hf Gd Sc O O Gd O O Sc O O", "tags": "1111100100001101100111010101011000010011100001010010110000011100101110112221112112112111112221111212111212121111121222121121221211121111121112211111111111", "positions_angstrom": [[6.296, 5.917, 9.633], [1.245, 0.771, 15.49], [1.94, 4.235, 10.694], [5.061, 9.185, 10.545], [7.156, 0.135, 9.837], [4.228, 0.771, 6.075], [3.615, 0.023, 8.43], [10.057, 5.911, 10.091], [8.544, 1.323, 6.191], [1.654, 8.799, 6.696], [7.317, 7.693, 6.172], [6.32, 3.353, 6.227], [6.575, 3.5, 13.12], [7.528, 2.576, 9.982], [10.498, 6.438, 8.616], [9.314, 7.13, 10.821], [0.766, 5.334, 11.019], [3.289, 8.769, 6.526], [4.272, 9.977, 7.045], [6.813, 6.263, 11.156], [2.804, 7.761, 9.948], [0.592, 0.438, 12.362], [1.027, 1.058, 5.907], [6.049, 2.818, 9.32], [3.034, 5.487, 8.092], [4.873, 1.956, 9.943], [7.544, 6.204, 6.815], [3.869, 7.508, 12.327], [8.376, 9.32, 8.056], [6.41, 9.923, 11.099], [8.635, 3.355, 10.834], [3.107, 3.1, 7.201], [0.102, 6.146, 7.037], [7.594, 2.522, 5.643], [7.888, 10.376, 5.775], [9.981, 2.458, 11.05], [9.104, 5.886, 6.508], [1.35, 9.315, 8.237], [3.682, 8.578, 11.104], [9.751, 0.094, 10.012], [9.013, 4.67, 9.964], [2.081, 4.222, 7.737], [1.308, 1.248, 7.512], [0.946, 4.78, 6.729], [2.177, 1.953, 5.128], [2.399, 3.059, 11.632], [8.712, 1.345, 7.836], [8.008, 7.29, 11.778], [7.343, 9.203, 6.776], [6.665, 4.953, 6.235], [5.217, 3.38, 12.237], [1.139, 9.95, 5.648], [7.401, 8.737, 11.552], [3.432, 6.347, 9.413], [8.544, 0.18, 8.96], [5.803, 9.532, 7.167], [6.145, 2.661, 7.706], [0.892, 7.412, 6.387], [7.179, 6.339, 8.394], [7.976, 3.79, 12.259], [1.525, 3.753, 9.182], [0.238, 1.026, 10.888], [2.012, 0.276, 8.624], [4.918, 3.121, 5.39], [3.282, 5.248, 10.649], [10.025, 1.533, 5.546], [1.636, 0.958, 10.033], [2.029, 10.424, 12.985], [5.812, 4.403, 9.627], [3.613, 2.255, 5.901], [4.966, 6.775, 9.383], [5.986, 0.369, 12.36], [3.007, 9.147, 20.509], [10.013, 7.476, 21.639], [1.274, 5.039, 20.031], [10.075, 9.376, 16.673], [10.015, 2.197, 19.518], [10.278, 2.139, 15.73], [10.022, 4.05, 20.536], [4.962, -0.12, 17.195], [9.914, 7.403, 17.954], [8.264, 6.231, 21.767], [2.754, 6.323, 16.272], [8.424, 0.584, 19.261], [6.511, 1.084, 21.213], [8.478, 6.96, 13.274], [5.052, 8.458, 18.076], [8.55, 1.107, 15.583], [9.693, 6.758, 16.048], [3.52, 5.42, 13.881], [4.754, -0.252, 21.046], [8.255, -0.252, 21.058], [6.51, 7.484, 21.633], [4.704, 5.852, 17.974], [4.779, 3.14, 19.027], [3.088, 9.303, 16.821], [1.336, 0.503, 19.208], [4.766, 8.67, 22.349], [3.082, 1.351, 17.378], [10.014, 1.08, 21.229], [1.38, -0.253, 17.315], [3.207, 7.512, 17.908], [6.646, 7.158, 17.907], [4.774, 5.043, 20.029], [8.307, 5.898, 18.21], [3.013, 1.084, 21.211], [9.7, 4.054, 15.507], [3.002, 6.577, 19.832], [4.713, 5.485, 15.794], [4.669, 0.547, 19.22], [10.142, 1.482, 17.548], [6.562, 1.182, 17.666], [3.055, 2.124, 19.417], [6.524, 4.056, 20.526], [6.726, 9.689, 16.204], [1.253, -0.254, 21.056], [6.504, 6.576, 19.827], [4.763, 6.229, 21.77], [6.921, 2.358, 14.134], [1.259, 8.666, 22.358], [4.634, 7.447, 15.112], [8.284, -0.008, 17.299], [8.253, 8.669, 22.358], [1.03, 6.536, 14.374], [3.023, 4.054, 20.528], [1.264, 6.225, 21.776], [8.271, 3.129, 19.032], [8.279, 5.04, 20.029], [11.337, 5.59, 17.962], [4.353, 3.548, 15.671], [1.584, 3.367, 15.689], [6.512, 9.149, 20.497], [6.889, 0.357, 14.452], [8.155, 8.508, 18.101], [0.898, 5.255, 15.965], [2.907, 7.339, 14.243], [6.514, 2.161, 19.448], [3.01, 7.479, 21.638], [4.823, 0.697, 15.347], [8.314, 9.686, 13.884], [1.296, 3.095, 19.083], [10.016, 6.573, 19.831], [10.007, 9.143, 20.512], [3.202, 2.002, 15.462], [9.977, 8.478, 14.499], [4.052, 1.812, 11.714], [1.292, 8.274, 18.191], [6.231, 4.965, 13.815], [8.194, 5.479, 14.919], [1.748, 9.102, 13.875], [2.953, 1.162, 13.478], [4.679, 5.464, 12.415], [6.607, 6.063, 16.235], [2.911, 9.896, 11.676]]}, "run_times": ["melt and quench of 2 cells with the learned potential PET-MAD, 64 runs (154 atoms): 2,725 to 5,747 s each on 4 vCPUs (AMD EPYC, Intel Xeon).", "r²SCAN relaxation in VASP, 128 runs (154 atoms): 889 to 4,118 s each on 16 vCPUs (AMD EPYC, Intel Xeon).", "HSE06 single point in VASP, 4 runs (154 atoms): 1,072 to 1,148 s each on 16 vCPUs (AMD EPYC, Intel Xeon)."]}